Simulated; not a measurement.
{"formula": "Ca5Sn3Br", "space_group": "C2/m", "property": "Mössbauer parameters", "of": {"nucleus": "119Sn"}, "method": {"name": "r²SCAN", "program": "dft", "known_error": "In our tests its isomer shifts missed 27 measured ones by 0.12 mm/s on average, and its splittings were typically a quarter off, and too large for tin(II)."}, "notes": ["The parameters are for atoms at rest. Velocities are for the γ ray of 23.87 keV. The splitting has the sign of eQVzz, for the excited level's tabulated quadrupole moment Q of −132 mb (Stone, IAEA, INDC(NDS)-0833, 2021). A site's number counts its element's sites in the structure's order.", "The isomer shift is against CaSnO₃ or SnO₂, from the density at the nucleus by a straight line that is fitted to the measured shifts of 27 sites. How well it ranks similar crystals hasn't been tested.", "Spin–orbit coupling is left out, which can move the gradients at and beside Sn. In our tests it moved some heavy elements' by next to nothing, and Bi's in Bi₂Se₃ by over half."], "caution": "The crystal's structure or ground state is in some doubt; see the notes after the results.", "values": {"sites": {"Sn1": {"isomer_shift_mm_per_s": 1.87, "quadrupole_splitting_mm_per_s": -2.3, "Vzz_1e21_V_per_m2": 27.7, "asymmetry": 0.07, "Vzz_axis": "towards a neighbouring Sn"}, "Sn2": {"isomer_shift_mm_per_s": 1.91, "quadrupole_splitting_mm_per_s": -2.56, "Vzz_1e21_V_per_m2": 30.8, "asymmetry": 0.13, "Vzz_axis": "towards a neighbouring Sn"}}, "mean_isomer_shift_mm_per_s": 1.9}, "structure": {"cell": {"a": 9.524, "b": 16.288, "c": 6.933, "beta": 93.95}, "sites": [["Ca", "4g", 0, 0.3222, 0], ["Ca", "4h", 0, 0.3459, 0.5], ["Ca", "4i", 0.2641, 0, 0.2502], ["Ca", "8j", 0.133, 0.1309, 0.739], ["Sn", "4i", 0.4046, 0, 0.8089], ["Sn", "8j", 0.2032, 0.2032, 0.3012], ["Br", "2a", 0, 0, 0], ["Br", "2c", 0, 0, 0.5]], "relaxed_in": "r²SCAN", "starting_structure": "a guess, made by putting other elements into another crystal's structure, and relaxing or resizing it with learned potentials"}, "ground_state": {"method": "r²SCAN", "program": "dft", "energy_above_hull_meV_per_atom": 5, "magnetic_order": "none"}, "notes_on_the_results": {"notes": ["By Löwdin's projections, Sn1's valence shell holds 1.46 s and 3.48 p electrons, of which the p orbital along the axis of Vzz holds 0.87 electrons, and the two across it 1.30 each on average; Sn2's valence shell holds 1.47 s and 3.45 p electrons, of which the p orbital along the axis of Vzz holds 0.85 electrons, and the two across it 1.30 each on average. These counts move charge from anions to cations, so they compare only between sites with like neighbours, and to about 0.03 electron. In our tests such counts followed large changes of a gradient, but not always those of about 10%. In a few test crystals an s electron was worth about +3.6 mm/s of shift, and a p electron −0.4.", "The remaining notes are on the crystal's structure and ground state.", "The crystal's relaxation began in space group P-1 with 18 atoms in the primitive cell, and ended within 0.03 Å of the higher symmetry of space group C2/m.", "In r²SCAN, a gap as narrow as this crystal's is often half the real one, or less."]}, "run_times": {"this_property": ["r²SCAN single point with electric field gradients (18 atoms, 80 k-points): 15 s on 16 vCPUs (Intel Xeon).", "r²SCAN single point (18 atoms, 80 k-points): 24 s on 16 vCPUs (Intel Xeon).", "Together these used 10 vCPU-minutes."]}}